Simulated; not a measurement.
{"formula": "PaO(OH)Se", "space_group": "P2_1/m", "property": "electric field gradients and quadrupole couplings", "method": {"name": "r²SCAN", "program": "dft", "known_error": "In our tests on 74 crystals, 83 quadrupole couplings of various elements lay typically 10% from the measured ones, and within 25% four times in five, though small ones can be far off."}, "notes": ["The gradients are for atoms at rest. Vzz is the tensor's principal value of largest size. A coupling is the size of eQVzz/h, for the isotope's tabulated quadrupole moment Q (Stone, IAEA, INDC(NDS)-0833, 2021). A site's number counts its element's sites in the structure's order.", "Spin–orbit coupling is left out, which can move the gradients at and beside Pa. In our tests it moved some heavy elements' by next to nothing, and Bi's in Bi₂Se₃ by over half.", "Our tests had no ²H. Where water or a CH₃, NH₃ or NH₄ group turns, a measured coupling is an average, and can be far smaller.", "The remaining notes are on the crystal's structure and ground state.", "Few compounds of Pa have been made, so a missing competing phase is likelier than usual.", "The ground state's two gaps alone don't show whether spin–orbit coupling has inverted the bands.", "Where empty 5f levels set the gap, that in r²SCAN can be far narrower than a hybrid functional's, and we haven't tested it against measurement.", "With spin–orbit coupling a gap in r²SCAN is usually too narrow, unless the bands are inverted, so it needn't be nearer the real one than the gap without."], "caution": "Some of these results are doubtful; see the notes after them.", "values": {"sites": {"Pa": {"Vzz_1e21_V_per_m2": null}, "O1": {"Vzz_1e21_V_per_m2": -1.55, "asymmetry": 0.48, "Vzz_axis": "at 18° to the line to its nearest atom, an H", "isotope": "17O", "quadrupole_coupling_size_MHz": 0.959, "highest_NQR_line_MHz": 0.276}, "O2": {"Vzz_1e21_V_per_m2": 9.42, "asymmetry": 0.31, "Vzz_axis": "towards a neighbouring H", "isotope": "17O", "quadrupole_coupling_size_MHz": 5.83, "highest_NQR_line_MHz": 1.72}, "H": {"Vzz_1e21_V_per_m2": 3.91, "asymmetry": 0.02, "isotope": "2H", "quadrupole_coupling_size_MHz": 0.27, "highest_NQR_line_MHz": 0.204}, "Se": {"Vzz_1e21_V_per_m2": 2.77, "asymmetry": 0.48}}}, "structure": {"cell": {"a": 5.473, "b": 3.729, "c": 6.79, "beta": 101.69}, "sites": [["Pa", "2e", 0.1743, 0.25, 0.2187], ["O", "2e", 0.0628, 0.25, 0.8857], ["O", "2e", 0.6088, 0.25, 0.8685], ["H", "2e", 0.428, 0.25, 0.8278], ["Se", "2e", 0.7364, 0.25, 0.4332]], "relaxed_in": "r²SCAN", "starting_structure": "a calculated one from the Alexandria database"}, "ground_state": {"method": "r²SCAN", "program": "dft", "energy_above_hull_meV_per_atom": 58, "magnetic_order": "none"}, "notes_on_the_results": {"notes": ["In 10²¹ V/m², Vzz comes out as −45.3 (asymmetry 0.82) at Pa. That isn't given as a value, since the f shell may be partly filled, and this calculation can't be relied on for which of its orbitals are filled.", "By Löwdin's projections, O1's p orbital along the axis of Vzz holds 1.62 electrons, and the two across it 1.56 each on average; O2's p orbital along the axis of Vzz holds 1.48 electrons, and the two across it 1.71 each on average. These counts move charge from anions to cations, so they compare only between sites with like neighbours, and to about 0.03 electron. In our tests such counts followed large changes of a gradient, but not always those of about 10%.", "Where the asymmetry is near 1, Vzz's sign and axis say little."]}, "run_times": {"this_property": ["r²SCAN single point with electric field gradients (10 atoms, 280 k-points): 14 s on 4 vCPUs (AMD EPYC).", "r²SCAN single point (10 atoms, 280 k-points): 13 s on 4 vCPUs (AMD EPYC).", "Together these used 1.8 vCPU-minutes."]}}